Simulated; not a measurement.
{"material": "amorphous Zr₆₉Mg₃₁ oxynitride with 23% N", "family": "amorphous high-κ oxides", "design": {"base": "Zr", "second": "Mg", "second_percent": 31, "third": null, "third_percent": 0, "fourth": null, "fourth_percent": 0, "nitrogen": 23}, "nominal_atomic_percent": {"Mg": 12.32, "N": 13.86, "O": 46.39, "Zr": 27.43}, "method": "One cell of this glass, which learned potentials quenched from the melt and DFT then relaxed. One cell's values scatter about the glass's. Springs kept the hot anions from pairing. So fast a quench leaves more disorder than a real glass has, and the composition may really crystallise or unmix. VASP then calculated the cells in r²SCAN+rVV10 at one k-point, without spin. A cell counts as relaxed if no force is over 0.15 eV/Å. A learned potential proposes how the ions follow a strain or a field, and directions in which it slides are pinned. That can leave one cell's modulus a fifth too high. The moduli are Voigt's averages, an upper bound. Neighbours are counted within 1.32 times the cation's usual distance to its three nearest anions, and their means are over the cations. The mean bond length averages each kind of bond's median. The formation energy is from the elements' crystals and molecules, whose runs had their own cutoff and k-meshes, with no correction. The electrons' responses are plain r²SCAN's. The spectrum is of independent electrons on a finer mesh, with the empty bands raised by HSE06's shift. Tauc's line is fitted where α is 30,000 to 200,000 per cm, and no gap is given where it ends well below the cells' lowest transitions. The index is at 633 nm, from ε∞ in a finite field, with that spectrum's dispersion.", "check_against_measurements": {"summary": "Against measurements on dense films and bulk glasses of oxides and oxynitrides, this method's mean error, and its root-mean-square error in a change, were: density 1% low and 5% (45 cases); Young's modulus 18% low and 21% (29 cases); index 1% high and 3% (34 cases); dielectric constant κ 3% low and 37% (76 cases); Tauc gap 13% low and 23% (31 cases, and 1 with no value). Over amorphous materials of all sorts, they were 1% high and 2% for 50 bond lengths, and 1% high and 13% for 53 coordination numbers. No formation energy or thermal conductivity was compared.", "properties": {"density": {"bar": "met", "least_change_taken_as_resolved": "12%"}, "Young's modulus": {"bar": "missed, with an error in a change of 21% (23% among films), against a bar of 11% and 64% for predicting no change", "least_change_taken_as_resolved": "26%"}, "refractive index": {"bar": "missed, with an error in a change of 4.1% among films, against a bar of 3.5% and 19% for predicting no change", "least_change_taken_as_resolved": "7%"}, "dielectric constant κ": {"bar": "missed, with an error in a change of 37% (45% among films), against a bar of 15% and 90% for predicting no change", "least_change_taken_as_resolved": "57%"}, "Tauc gap": {"bar": "missed, with an error in a change of 23%, against a bar of 9% and 39% for predicting no change", "least_change_taken_as_resolved": "26%"}, "mean bond length": {"bar": "missed, with an error in a change of 2.7% among films, against a bar of 2% and 22% for predicting no change", "least_change_taken_as_resolved": "4%"}, "mean coordination number": {"bar": "missed, with an error in a change of 13% (15% among films), against a bar of 10% and 69% for predicting no change", "least_change_taken_as_resolved": "17%"}}}, "known_limit": "In the comparison with measurements, five of nine films with much La or Zr had a calculated κ of 1.6 to 1.8 times the measured one, though two of LaLuO₃ had a third too little. So a rise in κ that comes from adding either may not be real.", "atoms_in_the_cell": {"Mg": 12, "N": 14, "O": 47, "Zr": 28}, "density_g_per_cm3": 4.995, "youngs_modulus_gpa": 130.097, "mean_coordination": 5.75, "mean_bond_length_angstrom": 2.118, "formation_energy_ev_per_atom": -2.973, "static_dielectric_constant": 26.529, "refractive_index": 2.286, "tauc_gap_ev": 3.45, "bulk_modulus_gpa": 134.806, "shear_modulus_gpa": 48.574, "electronic_dielectric_constant": 4.947, "hse06_gap_between_levels_at_gamma_ev": 3.665, "failures": [], "structure_from_the_learned_potential": {"cubic_cell_side_angstrom": 10.806, "positions_angstrom": {"Mg": [[5.021, 3.582, 9.875], [0.773, 0.067, 6.599], [7.606, 2.014, 0.086], [5.937, 2.202, 4.881], [10.715, 4.033, 7.194], [8.798, 2.406, 6.404], [7.298, 5.297, 4.969], [2.748, 3.9, 1.268], [0.944, 5.533, 3.54], [3.835, 9.314, 7.0], [9.251, 2.291, 2.771], [4.754, 6.168, 0.281]], "N": [[4.111, 9.137, 4.771], [1.522, 0.282, 4.659], [6.681, 0.299, 0.872], [3.211, 7.409, 0.879], [10.703, 6.695, 2.139], [1.683, 8.714, 6.563], [8.124, 5.677, 2.736], [2.872, 6.94, 8.256], [3.337, 5.052, 6.336], [9.784, 1.935, 4.671], [9.372, 1.111, 10.366], [2.485, 6.884, 4.195], [3.905, 2.624, 5.163], [8.629, 4.612, 6.862]], "O": [[0.256, 1.528, 2.195], [8.064, 7.202, 5.284], [4.756, 9.513, 1.836], [0.842, 4.308, 0.351], [1.145, 3.452, 5.819], [0.107, 9.713, 1.092], [1.376, 3.694, 8.561], [3.527, 0.351, 0.275], [9.537, 0.118, 6.591], [10.304, 9.047, 4.149], [5.615, 8.17, 7.338], [4.089, 2.189, 8.638], [7.811, 6.656, 8.437], [5.62, 4.786, 8.326], [6.921, 1.986, 6.512], [8.658, 9.242, 10.02], [10.522, 3.972, 2.937], [2.187, 9.252, 2.471], [0.622, 7.03, 10.106], [2.242, 1.098, 7.242], [4.808, 0.28, 6.386], [6.07, 7.926, 3.306], [6.112, 3.947, 4.043], [5.638, 7.852, 10.204], [7.355, 9.855, 4.72], [8.283, 8.717, 2.058], [9.937, 2.322, 8.034], [9.783, 8.445, 7.806], [0.365, 6.0, 7.688], [6.413, 5.072, 0.046], [2.387, 4.11, 3.213], [7.212, 10.386, 8.23], [4.9, 3.067, 1.107], [5.521, 6.242, 5.452], [3.488, 4.774, 10.4], [4.229, 10.142, 8.804], [10.699, 6.411, 5.153], [8.079, 3.226, 1.567], [4.737, 5.698, 2.458], [5.544, 0.814, 3.499], [6.773, 2.631, 9.253], [0.562, 10.487, 8.569], [2.069, 9.35, 10.134], [9.213, 4.263, 10.134], [8.509, 0.427, 2.738], [3.021, 1.293, 2.671], [1.461, 1.566, 10.551]], "Zr": [[5.829, 1.08, 7.907], [2.565, 0.551, 9.146], [7.083, 8.424, 8.996], [7.655, 4.555, 8.758], [1.185, 7.918, 1.053], [0.924, 2.343, 4.088], [4.911, 1.141, 1.527], [4.065, 9.091, 10.74], [0.928, 8.399, 8.526], [6.559, 4.572, 2.007], [1.633, 0.341, 1.488], [1.529, 8.973, 4.447], [3.683, 0.49, 4.603], [9.753, 4.931, 1.414], [2.91, 3.022, 6.888], [4.045, 4.675, 4.355], [3.997, 7.749, 2.904], [9.3, 10.753, 8.599], [6.056, 8.338, 5.282], [6.663, 9.881, 2.682], [10.674, 2.727, 9.892], [9.345, 6.661, 6.801], [9.024, 10.357, 0.896], [1.826, 5.466, 9.477], [4.687, 6.217, 7.411], [9.099, 7.373, 3.339], [9.255, 10.721, 4.613], [1.826, 6.512, 6.221]]}}, "structure_relaxed_by_dft": {"cubic_cell_side_angstrom": 10.805, "positions_angstrom": {"Mg": [[5.017, 3.578, 9.884], [0.761, 0.09, 6.611], [7.608, 2.009, 0.085], [5.924, 2.207, 4.883], [10.724, 4.018, 7.174], [8.786, 2.427, 6.398], [7.306, 5.291, 4.959], [2.726, 3.844, 1.24], [0.939, 5.513, 3.546], [3.864, 9.334, 6.979], [9.263, 2.293, 2.781], [4.738, 6.16, 0.29]], "N": [[4.103, 9.15, 4.774], [1.536, 0.273, 4.682], [6.678, 0.294, 0.862], [3.212, 7.417, 0.876], [10.706, 6.68, 2.132], [1.702, 8.686, 6.577], [8.129, 5.677, 2.756], [2.885, 6.909, 8.265], [3.362, 5.057, 6.318], [9.811, 1.942, 4.688], [9.387, 1.113, 10.381], [2.501, 6.854, 4.198], [3.882, 2.63, 5.128], [8.624, 4.607, 6.854]], "O": [[0.258, 1.504, 2.207], [8.061, 7.195, 5.287], [4.745, 9.533, 1.842], [0.841, 4.288, 0.356], [1.168, 3.533, 5.774], [0.105, 9.706, 1.088], [1.372, 3.71, 8.546], [3.541, 0.361, 0.259], [9.546, 0.084, 6.593], [10.301, 9.065, 4.14], [5.604, 8.187, 7.323], [4.085, 2.192, 8.641], [7.789, 6.645, 8.425], [5.603, 4.75, 8.314], [6.917, 1.972, 6.502], [8.633, 9.249, 10.044], [10.53, 3.953, 2.941], [2.169, 9.229, 2.492], [0.615, 7.029, 10.103], [2.16, 1.183, 7.263], [4.754, 0.335, 6.4], [6.045, 7.927, 3.309], [6.112, 3.942, 4.03], [5.629, 7.84, 10.187], [7.354, 9.851, 4.734], [8.269, 8.714, 2.082], [9.928, 2.305, 8.028], [9.766, 8.439, 7.844], [0.361, 6.003, 7.673], [6.404, 5.065, 0.036], [2.383, 4.092, 3.18], [7.214, 10.392, 8.232], [4.898, 3.061, 1.107], [5.541, 6.231, 5.455], [3.481, 4.758, 10.411], [4.221, 10.149, 8.79], [10.683, 6.445, 5.125], [8.098, 3.235, 1.556], [4.747, 5.707, 2.447], [5.561, 0.82, 3.498], [6.768, 2.613, 9.254], [0.568, 10.472, 8.573], [2.062, 9.358, 10.159], [9.213, 4.264, 10.119], [8.492, 0.439, 2.743], [3.005, 1.273, 2.661], [1.483, 1.591, 10.55]], "Zr": [[5.834, 1.081, 7.917], [2.573, 0.573, 9.135], [7.083, 8.426, 8.998], [7.639, 4.547, 8.762], [1.184, 7.926, 1.051], [0.975, 2.363, 4.08], [4.907, 1.138, 1.529], [4.073, 9.099, 10.73], [0.932, 8.389, 8.528], [6.565, 4.577, 2.005], [1.626, 0.33, 1.46], [1.515, 8.979, 4.472], [3.691, 0.465, 4.592], [9.754, 4.915, 1.42], [2.944, 3.04, 6.89], [4.045, 4.674, 4.325], [3.978, 7.75, 2.908], [9.306, 10.741, 8.603], [6.092, 8.308, 5.279], [6.652, 9.88, 2.689], [10.673, 2.728, 9.883], [9.34, 6.659, 6.813], [9.023, 10.357, 0.916], [1.823, 5.463, 9.493], [4.71, 6.217, 7.419], [9.13, 7.367, 3.348], [9.252, 10.735, 4.624], [1.834, 6.489, 6.214]]}}, "run_times": ["melt and quench on the learned potential PET-MAD-S 1.6 (with VASP's single points, to correct its pressure), 6 runs (100 to 103 atoms): 3,252 to 9,842 s each on 4 vCPUs (AMD EPYC, Intel Xeon).", "r²SCAN+rVV10 relaxation in VASP, 6 runs (100 to 103 atoms): 458 to 1,100 s each on 16 vCPUs (AMD EPYC, Intel Xeon).", "r²SCAN response to a field in VASP, 4 runs (100 to 103 atoms): 1,815 to 2,516 s each on 16 vCPUs (AMD EPYC).", "r²SCAN+rVV10 force constants in VASP, 4 runs (100 to 103 atoms): 573 to 975 s each on 16 vCPUs (AMD EPYC, Intel Xeon).", "r²SCAN+rVV10 elastic constants in VASP, 6 runs (100 to 103 atoms): 645 to 1,206 s each on 16 vCPUs (AMD EPYC).", "HSE06 levels in VASP, 4 runs (100 to 103 atoms): 230 to 279 s each on 16 vCPUs (AMD EPYC, Intel Xeon).", "r²SCAN optical spectrum in VASP, 4 runs (100 to 103 atoms): 525 to 1,053 s each on 16 vCPUs (AMD EPYC, Intel Xeon)."]}